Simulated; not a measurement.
{"formula": "MgSe", "space_group": "Fm-3m", "property": "point defect", "of": {"defect": "Fe on Mg's site"}, "method": {"name": "HSE06 supercell at one k-point, with the atoms held where r²SCAN left them after a search in PBEsol, and corrected for its size", "program": "VASP 6.6.1, with our DFT code for the band gap and the permittivities, and pydefect 0.10.1 for the correction", "known_error": "Twelve levels of V to Ni in five semiconductors, none an oxide or halide, lay 0.2 eV too near the valence band on average and up to 0.75."}, "notes": ["An electron that might trap itself beside it wasn't sought. Only the nearest neighbours are listed, so longer bonds may be left out.", "The remaining notes are on the crystal's structure and ground state.", "A real form can lie above another if it is made at high pressure or temperature. DFT can also misrank two forms, as r²SCAN puts rutile above anatase, and hcp Co above bcc.", "The gap in r²SCAN is typically 20 to 30% too narrow, by our tests."], "caution": "Some of these results are doubtful; see the notes after them.", "structure": {"cell": {"a": 5.473}, "sites": [["Mg", "4a", 0, 0, 0], ["Se", "4b", 0.5, 0.5, 0.5]], "relaxed_in": "r²SCAN", "starting_structure": "a measured one from the Crystallography Open Database"}, "values": {"host_band_gap_eV": 2.66, "stable_charges": [1, 0], "transition_levels": [{"charges": "+1/0", "above_valence_band_eV": 0.42, "below_conduction_band_eV": 2.23}]}, "ground_state": {"method": "r²SCAN", "program": "our DFT code", "energy_above_hull_meV_per_atom": 11, "magnetic_order": "none"}, "notes_on_the_results": {"notes": ["Charges from +4 to −4 were calculated, in a supercell of 54 atoms whose images lie 11.6 Å apart. There, at one mean-value k-point, away from Γ, VASP relaxed 45 defect structures with PBEsol, and then, with r²SCAN, the best at each charge that the defect held. A relaxation stops, often at its first step in the second functional, once it is predicted to gain under 4 meV more in the first or 8 meV in the second, and that gain is counted. One that runs out of steps may have up to 50 meV left. The size correction (after Kumagai and Oba) uses a static permittivity of 17.2.", "VASP then ran HSE06 on four of the defect's structures and on the perfect cell, with the atoms held. Those are the states that were stable in r²SCAN or might become so, and the hybrid hasn't tested any other charge. The valence-band top is the perfect cell's highest level, moved by r²SCAN's step from its k-point to the true top, and the gap of 2.7 eV is HSE06's by our DFT code.", "As the Fermi level rises through the gap, the defect's charge goes from +1 to 0. (+1/0) lies 0.42 eV above the valence-band top and 2.23 eV below the conduction-band bottom. No negative state was found to be stable in the gap (though the crossing (0/−1) lies only 0.16 eV inside the conduction band).", "Counting from the valence-band top, the study from r²SCAN's energies, in the same gap, has (+1/0) at 0.87 eV; (0/−1) at 2.62 eV.", "At a charge of 0, with four unpaired electrons and 95% of the atoms' spin on one Fe, it has 6 Se at 2.67 to 2.72 Å, where Mg had 6 Se at 2.74 Å. At a charge of +1, with five unpaired electrons and 86% of the atoms' spin on one Fe, it has 6 Se at 2.66 Å, where Mg had 6 Se at 2.74 Å.", "At a charge of +2 at least one starting structure didn't settle, or rearranged the whole cell, and is left out. Where Fe has a partly filled d or f shell, its levels are less sure, since its structures and spins are r²SCAN's, and a hybrid too can misplace such a shell.", "HSE06 often makes so wide a gap too narrow, by a few tenths of an eV or, in the widest, by over 2 eV, so levels may lie further from one edge or both than is given, and one just inside the true gap may be missed.", "The remaining notes are on the crystal's structure and ground state.", "The crystal lies 11 meV per atom above another structure of this formula, one from the Materials Project in space group P6_3mc."]}, "run_times": {"this_property": ["Our DFT code, r²SCAN single point (2 atoms, 6×6×6 k-mesh): 4 s on 4 vCPUs (AMD EPYC).", "Our DFT code, HSE06 single point with band energies (2 atoms, 6×6×6 k-mesh, bands at 1 k-point): 6 s on 16 vCPUs (AMD EPYC).", "Our DFT code, r²SCAN single point with band energies (2 atoms, 432 k-points, bands at 4 k-points): 6 s on 4 vCPUs (AMD EPYC).", "Our DFT code, r²SCAN DFPT Γ-point phonons, permittivity and Born charges with their ground state (2 atoms, 6×6×6 k-mesh, further k-points of its own for the field's response): 9 s on 4 vCPUs (Intel Xeon).", "pydefect, finite-size charge corrections, 52 runs: 1 to 4 s each on 4 vCPUs, summing to 2.0 min.", "Its runs, timed or not, include those on the perfect crystal, and the semilocal search for the defect's structures."]}}